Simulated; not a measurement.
{"formula": "GaTi3N2", "space_group": "P6_3/mmc", "property": "surface energy and work function", "of": {"face": "(1 0 -1 1)", "terminations": ["Ga (out of GaN), with Ti at 0.55 Å, Ti at 1.16 Å, N (out of GaN) at 1.25 Å, Ti at 1.93 Å, N at 2.18 Å, GaN at 2.59 Å and Ti at 3.12 Å beneath it as cut", "Ti, with N at 1.02 Å, Ga (out of GaN) at 1.41 Å, Ti at 1.96 Å, Ti at 2.05 Å, Ti at 2.57 Å, N (out of GaN) at 2.65 Å and N at 3.08 Å beneath it as cut"]}, "method": {"name": "r²SCAN on a slab", "program": "dft", "known_error": "In our r²SCAN tests, work functions were 0.2 eV too low on average and up to 0.7 (37 faces of 16 crystals), and five elements' mean surface energies within 21% of measurement; compounds' are untested."}, "notes": ["The surface stress is rough: in our test on one face of a metal, it went from 0.8 to 1.9 N/m with the mesh and the thickness.", "The cut isn't flat, but goes round some atoms.", "The cut breaks 36.5 Ti–Ti (2.93 to 3.00 Å), 14.6 Ti–N (2.06 to 2.13 Å), 9.1 Ga–Ti (2.77 Å) and 7.3 Ga–Ga (3.00 Å) bonds per nm², for the two new faces together.", "The slab's two sides differ, so its energy and stress are their means, and any pair of numbers is in the order of the terminations.", "The slab is bare and stoichiometric. A learned potential (PET-OMat) chose its cut and starting positions, from which r²SCAN relaxed it, with its middle held. A reconstruction may have been missed, and no other thickness was tried."], "structure": {"cell": {"a": 2.998, "c": 18.118}, "sites": [["Ga", "2b", 0, 0, 0.25], ["Ti", "2a", 0, 0, 0], ["Ti", "4f", "1/3", "2/3", 0.1308], ["N", "4f", "1/3", "2/3", 0.5687]], "relaxed_in": "r²SCAN", "starting_structure": "a calculated one from the Open Quantum Materials Database", "slab": {"atoms": 48, "thickness_A": 10.3, "surface_cell": {"a": 3.0, "b": 18.36, "gamma": 85.3}}}, "values": {"mean_surface_energy_J_per_m2": 1.89, "work_function_eV": [3.67, 3.35], "mean_tensile_surface_stress_averaged_over_directions_N_per_m": 2.5, "outer_atoms_move_out_from_slab_middle_A": [{"Ga": -0.24}, {"Ti": -0.28}]}, "ground_state": {"method": "r²SCAN", "program": "dft", "energy_above_hull_meV_per_atom": 21, "magnetic_order": "none"}, "run_times": {"this_property": ["The learned potential PET-OMat, first guess at the structure, which DFT may not use (12 atoms): 9 s on 4 vCPUs (Intel Xeon).", "The learned potential PET-OMat, screening and relaxations of candidate slabs, 4 runs: from 25 s (at most 112 atoms, 1 face) to 3.5 min (at most 112 atoms, 13 faces) on 16 vCPUs, summing to 6.4 min.", "r²SCAN relaxation in a fixed cell (48 atoms, 26 k-points, cell with vacuum, 6 steps): 4.9 min on 4 vCPUs (Intel Xeon Platinum 8488C).", "r²SCAN relaxation in a fixed cell (48 atoms, 26 k-points, cell with vacuum, 6 steps): 85 s on 16 vCPUs (AMD EPYC).", "r²SCAN single point, 2 runs (48 atoms, 57 k-points, cell with vacuum): 35 s to 4.8 min each on 16 vCPUs.", "r²SCAN single point, 3 runs (12 atoms): from 32 s (1,444 k-points) to 2.0 min (1,482 k-points) on 4 vCPUs (Intel Xeon), summing to 3.7 min.", "r²SCAN relaxation in a fixed cell (12 atoms, 169 k-points, cell with vacuum, 4 steps): 12 s on 16 vCPUs (AMD EPYC).", "r²SCAN single point (12 atoms, 361 k-points, cell with vacuum): 25 s on 4 vCPUs (AMD EPYC).", "Together these used 4.2 vCPU-hours.", "These runs were for 3 cuts of its faces together."]}}